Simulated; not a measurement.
{"formula": "CuV2S4", "space_group": "Fd-3m", "property": "sound speeds, the Debye temperature, and rough estimates of the thermal conductivity", "method": {"name": "Christoffel's equation for sound, starting from the crystal as relaxed in MS2", "program": "VASP 6.6.1", "in_general": "The elastic constants, from strained cells in the ground state's own method, give the speeds and the Debye temperature. Cahill's model gives the conductivity of a glass, and Slack's formula a rough one for the crystal, with no scattering calculated and the anharmonicity guessed from Poisson's ratio. In our test on 51 measured crystals, with r²SCAN's elastic constants, Slack's was typically off by a factor of 2.6, either way. The ground state's own program gives the stresses. Our own scripts fit the elastic constants to them, and apply the published formulas.", "caveats": ["The ground state's runs didn't search the filling of the open d or f shell, so a state of lower energy, perhaps with a gap, may have been missed."]}, "structure": {"origin_choice": 2, "cell": {"a": 9.878}, "sites": [["Cu", "8a", 0.125, 0.125, 0.125], ["V", "16d", 0.5, 0.5, 0.5], ["S", "32e", 0.2558, 0.2558, 0.2558]], "relaxed_in": "MS2", "starting_structure": "a calculated one from the Materials Project"}, "values": {"longitudinal_sound_speed_of_a_polycrystal_in_km/s": null, "shear_sound_speed_of_a_polycrystal_in_km/s": null, "Debye_mean_of_the_sound_speeds_in_km/s": null, "highest_sound_speed_in_any_direction_in_km/s": null, "lowest_sound_speed_in_any_direction_in_km/s": null, "acoustic_impedance_of_a_polycrystal_in_MRayl": null, "Debye_temperature_from_the_elastic_constants_in_K": null, "least_lattice_thermal_conductivity_at_300_K_by_Cahill's_model_in_W/(m_K)": null, "lattice_thermal_conductivity_at_300_K_by_Slack's_formula_in_W/(m_K)": null}, "notes_on_the_results": {"notes": ["Sound, from the elastic constants by VASP's MS2: not settled, since a strained cell's calculation failed."], "on_the_method": {"caveats": ["Its ground state is ferrimagnetic by opposed spins, unequal in size or number, on sites that are all alike in the starting structure."]}}, "run_times": {"this_calculation": ["The learned potential PET-OMat, finite-difference Hessian to precondition DFT's relaxation, 3 runs (14 atoms): 10 to 11 s each on 4 vCPUs (AMD EPYC), summing to 32 s.", "VASP, MS2 relaxation in a fixed cell for the elastic constants, 2 runs (14 atoms, 9×9×9 k-mesh, spin-polarised): 99 min (3 steps) and 4.9 h (4 steps) on 32 vCPUs (AMD EPYC).", "VASP, MS2 relaxation in a fixed cell for the elastic constants, unfinished (14 atoms, 9×9×9 k-mesh, spin-polarised): 10 h on 32 vCPUs (Intel Xeon).", "Together these used 529 vCPU-hours."]}}